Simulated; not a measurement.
{"formula": "Ga3AlP4", "space_group": "I-42m", "property": "relaxed structure and formation energy", "method": {"name": "r²SCAN", "program": "dft", "known_error": "On compounds other than oxides and halides in our tests, it missed measured formation enthalpies by 0.06 eV per atom and volumes by 1.6% on average. Its competing phases and elements may have used one too. Put on one zero, their energies agreed within 0.13 meV per atom in nine of ten, but about one magnetic run in fifty ended in another state."}, "notes": ["A learned potential took the relaxation's first steps, and DFT finished it. No distortion of lower symmetry was looked for, except any that an order of spins or orbitals brings, so the crystal may be unstable against one.", "The hull is built from a list of measured and predicted phases of these elements, in the same method. Most of those were relaxed by a learned potential and then loosely by DFT, which in a few left the potential's cell as it was.", "A label such as Ga1 counts that element's sites, in the structure's order.", "Our list of phases has no other structure of this formula, so none was compared.", "The gap in r²SCAN is typically 20 to 30% too narrow, by our tests."], "structure": {"cell": {"a": 5.459, "c": 10.918}, "sites": [["Ga", "2a", 0, 0, 0], ["Ga", "4d", 0, 0.5, 0.25], ["Al", "2b", 0, 0, 0.5], ["P", "8i", 0.2503, 0.2503, 0.375]], "relaxed_in": "r²SCAN", "before_relaxation": {"source": "a calculated one from the Alexandria database", "space_group": "I-42m", "cell": {"a": 5.503, "c": 11.003}, "sites": [["Ga", "2a", 0, 0, 0], ["Ga", "4d", 0, 0.5, 0.25], ["Al", "2b", 0, 0, 0.5], ["P", "8i", 0.2496, 0.2496, 0.3753]]}}, "values": {"formation_energy_eV_per_atom": -0.578, "energy_above_hull_meV_per_atom": 3, "cohesive_energy_eV_per_atom": 3.78, "band_gap_eV": 1.89, "gap_is_direct": false, "least_direct_gap_eV": 1.93, "density_g_per_cm3": 3.67, "volume_Å3_per_atom": 20.34, "magnetic_order": "none", "dimensions_of_bonding": 3, "is_polar": false, "nearest_neighbours_Å": {"Ga–P": 2.36, "Al–P": 2.37}, "neighbours": {"Ga1": "4 P at 2.36 Å [GaP₄ tetrahedron]", "Ga2": "4 P at 2.36 Å [GaP₄ tetrahedron]", "Al": "4 P at 2.37 Å [AlP₄ tetrahedron]", "P": "3 Ga at 2.36 Å and 1 Al at 2.37 Å"}, "shortest_distances_of_other_pairs_Å": {"Ga–Ga": 3.86, "Ga–Al": 3.86}, "lowest_mixture_of_other_formulas": [{"formula": "GaP", "space_group": "F-43m", "share_of_atoms": 0.75, "formation_energy_eV_per_atom": -0.526, "structure_is_from": "the Materials Project"}, {"formula": "AlP", "space_group": "F-43m", "share_of_atoms": 0.25, "formation_energy_eV_per_atom": -0.746, "structure_is_from": "the Materials Project"}], "energy_above_that_mixture_meV_per_atom": 3}, "notes_on_the_results": {"notes": ["Through its 4 P, each Ga shares corners with 8 Ga (Ga–P–Ga 109 to 110°) and 4 Al. Through its 4 P, Al shares corners with 12 Ga.", "The formation energy is relative to α-Ga, fcc Al and black P (measured enthalpies usually start from red P or else from white P, which lies higher).", "The relaxed crystal is itself among the listed phases, one from Alexandria.", "No moments survive from a start with parallel spins.", "The band gap is indirect, from Γ to a point near k = (0.1, 0, 1). The least direct gap lies at Γ. Here k is in the reciprocal axes of the conventional cell."]}, "run_times": {"relaxation_and_ground_state": ["The learned potential PET-MAD, first guess at the structure, which DFT may not use (8 atoms): 12 s on 4 vCPUs (Intel Xeon).", "r²SCAN single point, 2 runs (8 atoms): 5 s (75 k-points, spin-polarised) and 12 s (245 k-points) on 4 vCPUs (AMD EPYC).", "r²SCAN relaxation (8 atoms, 75 k-points, 4 steps): 5 s on 4 vCPUs (AMD EPYC).", "r²SCAN single point with band energies, 3 runs (8 atoms, 75 k-points): from 4 s (bands at 16 k-points) to 9 s (bands at 10 k-points) on 4 vCPUs (AMD EPYC), summing to 19 s.", "Together these used 3.5 vCPU-minutes."]}}